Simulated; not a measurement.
{"formula": "Zr4AsP3", "space_group": "R-3m", "property": "Bader charges", "method": {"name": "r²SCAN, with Bader's analysis of the density", "program": "our DFT code", "known_error": "In our tests on over 100 crystals, our DFT code's and VASP's mean charges of an element differed by 0.01 e in the median, and by about 0.3 e at most, in perchlorates, where our DFT code's match a calculation with all the electrons."}, "notes": ["Sites are numbered by element in the order of the structure's list, and are given only where an element's atoms differ by 0.05 e or more.", "A Bader charge is not an oxidation state: in a salt it's usually smaller, and in an alloy it also counts how the atoms share the space.", "Our own script averages the atoms' charges, and gives any maximum of the density on a bond between two like atoms of a non-metal or metalloid to those atoms.", "Electrons between the atoms, as in an electride, count as an atom's unless the density has a maximum there."], "values": {"mean_charges_e": {"Zr": 1.73, "As": -1.56, "P": -1.78}, "charges_of_unlike_sites_e": {"P1": -1.7, "P2": -1.83}, "mean_basin_volumes_Å3": {"Zr": 13.8, "As": 26.0, "P": 23.6}}, "structure": {"cell": {"a": 3.763, "c": 37.122}, "sites": [["Zr", "6c", 0, 0, 0.1243], ["Zr", "6c", 0, 0, 0.3793], ["As", "3a", 0, 0, 0], ["P", "3b", 0, 0, 0.5], ["P", "6c", 0, 0, 0.2486]], "relaxed_in": "r²SCAN", "starting_structure": "a calculated one from the Alexandria database"}, "ground_state": {"method": "r²SCAN", "program": "our DFT code", "energy_above_hull_meV_per_atom": 65, "magnetic_order": "none"}, "run_times": {"this_property": ["Our DFT code, r²SCAN single point with Bader charges (8 atoms, 675 k-points): 17 s on 4 vCPUs (AMD EPYC)."]}}